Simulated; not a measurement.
{"material": "amorphous Si₀.₇In₀.₃O₁.₈₅ on 4H-SiC", "family": "amorphous insulators on GaN and silicon carbide", "design": {"channel": "4H-SiC", "host": "Si", "guest": "In", "share": 0.3, "nitrogen": 0}, "what": "one periodic stack of amorphous Si₀.₇In₀.₃O₁.₈₅ and 4H-SiC(0001), with two interfaces", "formula": "In12C120H24O86Si148", "method": "Quenched from the melt with the learned potential PET-MAD, and partly relaxed in r²SCAN with the channel's inner planes held. The barriers use this stack's line-up, HSE06 edges for the channel, and dielectric-dependent PBE0 edges for the vibrating glass. The channel is two mirrored halves, whose backs are capped with hydrogen and face each other across a gap.", "check_against_measurements": {"summary": "Barriers for holes were compared with 18 photoemission values from three groups, mostly of simple oxides on GaN. A change of insulator within one group's values was 0.63 eV off, against 1.03 eV for predicting no change, but among the metal oxides alone it was hardly better than predicting no change. Barriers for electrons failed the same check (1.6 eV off, no better than no change), and oxynitrides, the interface's own dipole and the other properties are unchecked.", "properties": {"barrier for holes": {"bar": "missed, with an error in a change of 0.63 eV, where 0.5 was allowed and predicting no change gives 1.03", "least_change_taken_as_resolved": "0.65 eV"}}, "failed": {"barrier for electrons": "an error in a change of 1.63 eV, against a bar of 0.50 and 1.60 for predicting no change"}}, "known_limit": "Against 12 measured cases on GaN and SiC, ten of this method's conduction edges were within about 0.8 eV, as often high as low. MgO's was about 3 eV too low, and that of an oxide of Al and Ti 1.5 eV too high. So a change in the barrier for electrons between insulators was no better than predicting none.", "caveats": ["By our own rule, a cell is partly crystallised if its cations' strongest Bragg peak is over half a perfect crystal's. Glassy ones have 0.15 to 0.4 of it, and some lie between.", "The hybrid's gaps of these glasses can miss those of real films by about 2 eV either way. Silica's is 9.9 eV against a measured 8.9 (Afanas'ev and Stesmans, 2000), and MgO's barriers on GaN are 2.3 eV for holes and 0.1 for electrons, against a measured 1.2 and 2.8 (Supardan and colleagues, 2019)."], "against_photoemission": "This very pair wasn't compared. In the check's SiO₂ on 4H-SiC, the insulator's conduction edge over the channel's valence edge is 0.13 eV above one group's measured value, and the barrier for holes is 0.88 eV above one group's measured value. This design may miss by another amount.", "quench_ps": 14.1, "partly_crystallised": false, "strongest_bragg_peak_of_the_cations": 0.31, "barriers_ev": {"electrons": null, "holes": null}, "r2scan_gap_at_one_k_point_ev": 0.075, "largest_force_left_ev_angstrom": 0.187, "structure_from_learned_potential": {"lattice_angstrom": [[9.228, 5.328, 0.0], [-9.228, 5.328, 0.0], [0.0, 0.0, 47.316]], "sites_fractional": [["Si", 0.9941, 0.5004, 0.5782], ["Si", 0.1635, 0.8329, 0.5803], ["Si", 0.9947, 0.9986, 0.5802], ["Si", 0.1603, 0.332, 0.5802], ["Si", 0.3309, 0.6676, 0.5808], ["Si", 0.3351, 0.168, 0.5819], ["Si", 0.4982, 0.4992, 0.5782], ["Si", 0.6633, 0.8324, 0.5772], ["Si", 0.4977, 0.0013, 0.5803], ["Si", 0.6694, 0.3363, 0.5787], ["Si", 0.83, 0.6683, 0.5772], ["Si", 0.8294, 0.1664, 0.5788], ["C", 0.1645, 0.6668, 0.5663], ["C", 0.3303, 0.9997, 0.5666], ["C", 0.1656, 0.1665, 0.5675], ["C", 0.33, 0.4992, 0.5669], ["C", 0.4973, 0.8339, 0.5661], ["C", 0.4998, 0.3336, 0.5662], ["C", 0.6634, 0.6663, 0.5642], ["C", 0.8301, 0.9998, 0.5653], ["C", 0.6637, 0.1668, 0.5655], ["C", 0.8305, 0.5029, 0.5644], ["C", 0.9985, 0.8337, 0.566], ["C", 0.9966, 0.3336, 0.5655], ["Si", 0.1667, 0.667, 0.5265], ["Si", 0.3327, 0.0001, 0.5268], ["Si", 0.1667, 0.1666, 0.5271], ["Si", 0.3323, 0.4997, 0.5266], ["Si", 0.4992, 0.8337, 0.5263], ["Si", 0.4997, 0.3329, 0.5263], ["Si", 0.6661, 0.6664, 0.5252], ["Si", 0.8329, 0.0002, 0.5259], ["Si", 0.6657, 0.1663, 0.5261], ["Si", 0.8327, 0.5004, 0.5254], ["Si", 0.0003, 0.8337, 0.5262], ["Si", 0.9996, 0.3333, 0.5261], ["C", 0.1667, 0.5, 0.5128], ["C", 0.3333, 0.8333, 0.5128], ["C", 0.1667, 1.0, 0.5128], ["C", 0.3333, 0.3333, 0.5128], ["C", 0.5, 0.6667, 0.5128], ["C", 0.5, 0.1667, 0.5128], ["C", 0.6667, 0.5, 0.5128], ["C", 0.8333, 0.8333, 0.5128], ["C", 0.6667, 1.0, 0.5128], ["C", 0.8333, 0.3333, 0.5128], ["C", 0.0, 0.6667, 0.5128], ["C", 0.0, 0.1667, 0.5128], ["Si", 0.1667, 0.5, 0.4728], ["Si", 0.3333, 0.8333, 0.4728], ["Si", 0.1667, 1.0, 0.4728], ["Si", 0.3333, 0.3333, 0.4728], ["Si", 0.5, 0.6667, 0.4728], ["Si", 0.5, 0.1667, 0.4728], ["Si", 0.6667, 0.5, 0.4728], ["Si", 0.8333, 0.8333, 0.4728], ["Si", 0.6667, 1.0, 0.4728], ["Si", 0.8333, 0.3333, 0.4728], ["Si", 0.0, 0.6667, 0.4728], ["Si", 0.0, 0.1667, 0.4728], ["C", 0.1667, 0.6667, 0.4594], ["C", 0.3333, 0.0, 0.4594], ["C", 0.1667, 0.1667, 0.4594], ["C", 0.3333, 0.5, 0.4594], ["C", 0.5, 0.8333, 0.4594], ["C", 0.5, 0.3333, 0.4594], ["C", 0.6667, 0.6667, 0.4594], ["C", 0.8333, 0.0, 0.4594], ["C", 0.6667, 0.1667, 0.4594], ["C", 0.8333, 0.5, 0.4594], ["C", 0.0, 0.8333, 0.4594], ["C", 0.0, 0.3333, 0.4594], ["Si", 0.1667, 0.6667, 0.4195], ["Si", 0.3333, 0.0, 0.4195], ["Si", 0.1667, 0.1667, 0.4195], ["Si", 0.3333, 0.5, 0.4195], ["Si", 0.5, 0.8333, 0.4195], ["Si", 0.5, 0.3333, 0.4195], ["Si", 0.6667, 0.6667, 0.4195], ["Si", 0.8333, 0.0, 0.4195], ["Si", 0.6667, 0.1667, 0.4195], ["Si", 0.8333, 0.5, 0.4195], ["Si", 0.0, 0.8333, 0.4195], ["Si", 0.0, 0.3333, 0.4195], ["C", 1.0, 0.5, 0.4063], ["C", 0.1667, 0.8333, 0.4063], ["C", 0.0, 0.0, 0.4063], ["C", 0.1667, 0.3333, 0.4063], ["C", 0.3333, 0.6667, 0.4063], ["C", 0.3333, 0.1667, 0.4063], ["C", 0.5, 0.5, 0.4063], ["C", 0.6667, 0.8333, 0.4063], ["C", 0.5, 1.0, 0.4063], ["C", 0.6667, 0.3333, 0.4063], ["C", 0.8333, 0.6667, 0.4063], ["C", 0.8333, 0.1667, 0.4063], ["Si", 1.0, 0.5, 0.3663], ["Si", 0.1667, 0.8333, 0.3663], ["Si", 0.0, 0.0, 0.3663], ["Si", 0.1667, 0.3333, 0.3663], ["Si", 0.3333, 0.6667, 0.3663], ["Si", 0.3333, 0.1667, 0.3663], ["Si", 0.5, 0.5, 0.3663], ["Si", 0.6667, 0.8333, 0.3663], ["Si", 0.5, 1.0, 0.3663], ["Si", 0.6667, 0.3333, 0.3663], ["Si", 0.8333, 0.6667, 0.3663], ["Si", 0.8333, 0.1667, 0.3663], ["C", 0.1667, 0.6667, 0.353], ["C", 0.3333, 0.0, 0.353], ["C", 0.1667, 0.1667, 0.353], ["C", 0.3333, 0.5, 0.353], ["C", 0.5, 0.8333, 0.353], ["C", 0.5, 0.3333, 0.353], ["C", 0.6667, 0.6667, 0.353], ["C", 0.8333, 0.0, 0.353], ["C", 0.6667, 0.1667, 0.353], ["C", 0.8333, 0.5, 0.353], ["C", 0.0, 0.8333, 0.353], ["C", 0.0, 0.3333, 0.353], ["H", 0.1667, 0.6667, 0.3304], ["H", 0.3333, 0.0, 0.3304], ["H", 0.1667, 0.1667, 0.3304], ["H", 0.3333, 0.5, 0.3304], ["H", 0.5, 0.8333, 0.3304], ["H", 0.5, 0.3333, 0.3304], ["H", 0.6667, 0.6667, 0.3304], ["H", 0.8333, 0.0, 0.3304], ["H", 0.6667, 0.1667, 0.3304], ["H", 0.8333, 0.5, 0.3304], ["H", 0.0, 0.8333, 0.3304], ["H", 0.0, 0.3333, 0.3304], ["Si", 0.9996, 0.5025, 0.9985], ["Si", 0.1713, 0.8387, 0.9978], ["Si", 0.0075, 0.007, 0.9981], ["Si", 0.1692, 0.3351, 0.0002], ["Si", 0.3287, 0.6658, 0.9996], ["Si", 0.3362, 0.1729, 0.0011], ["Si", 0.506, 0.509, 0.9989], ["Si", 0.6669, 0.8341, 0.9997], ["Si", 0.506, 0.0079, 0.9994], ["Si", 0.6691, 0.3367, 0.0034], ["Si", 0.8341, 0.664, 0.998], ["Si", 0.8334, 0.1711, 0.9998], ["C", 0.1659, 0.6704, 0.0128], ["C", 0.3371, 0.0044, 0.0126], ["C", 0.1682, 0.1692, 0.0145], ["C", 0.3359, 0.5027, 0.0129], ["C", 0.4991, 0.8358, 0.0122], ["C", 0.5019, 0.3403, 0.0135], ["C", 0.6706, 0.6706, 0.0134], ["C", 0.8363, 0.003, 0.0115], ["C", 0.6686, 0.1686, 0.0153], ["C", 0.836, 0.5026, 0.0144], ["C", 0.0022, 0.8365, 0.0111], ["C", 0.0024, 0.3361, 0.0127], ["Si", 0.1662, 0.6675, 0.0526], ["Si", 0.3338, 0.0003, 0.0527], ["Si", 0.1664, 0.1667, 0.0535], ["Si", 0.3339, 0.5004, 0.0529], ["Si", 0.4996, 0.8337, 0.0526], ["Si", 0.5, 0.3351, 0.0533], ["Si", 0.6675, 0.6671, 0.0529], ["Si", 0.8343, 0.0004, 0.0524], ["Si", 0.667, 0.1665, 0.0539], ["Si", 0.8345, 0.5011, 0.0534], ["Si", 0.0004, 0.8338, 0.0519], ["Si", 0.0003, 0.3339, 0.0527], ["C", 0.1667, 0.5, 0.0664], ["C", 0.3333, 0.8333, 0.0664], ["C", 0.1667, 1.0, 0.0664], ["C", 0.3333, 0.3333, 0.0664], ["C", 0.5, 0.6667, 0.0664], ["C", 0.5, 0.1667, 0.0664], ["C", 0.6667, 0.5, 0.0664], ["C", 0.8333, 0.8333, 0.0664], ["C", 0.6667, 1.0, 0.0664], ["C", 0.8333, 0.3333, 0.0664], ["C", 0.0, 0.6667, 0.0664], ["C", 0.0, 0.1667, 0.0664], ["Si", 0.1667, 0.5, 0.1064], ["Si", 0.3333, 0.8333, 0.1064], ["Si", 0.1667, 1.0, 0.1064], ["Si", 0.3333, 0.3333, 0.1064], ["Si", 0.5, 0.6667, 0.1064], ["Si", 0.5, 0.1667, 0.1064], ["Si", 0.6667, 0.5, 0.1064], ["Si", 0.8333, 0.8333, 0.1064], ["Si", 0.6667, 1.0, 0.1064], ["Si", 0.8333, 0.3333, 0.1064], ["Si", 0.0, 0.6667, 0.1064], ["Si", 0.0, 0.1667, 0.1064], ["C", 0.1667, 0.6667, 0.1198], ["C", 0.3333, 0.0, 0.1198], ["C", 0.1667, 0.1667, 0.1198], ["C", 0.3333, 0.5, 0.1198], ["C", 0.5, 0.8333, 0.1198], ["C", 0.5, 0.3333, 0.1198], ["C", 0.6667, 0.6667, 0.1198], ["C", 0.8333, 0.0, 0.1198], ["C", 0.6667, 0.1667, 0.1198], ["C", 0.8333, 0.5, 0.1198], ["C", 0.0, 0.8333, 0.1198], ["C", 0.0, 0.3333, 0.1198], ["Si", 0.1667, 0.6667, 0.1597], ["Si", 0.3333, 0.0, 0.1597], ["Si", 0.1667, 0.1667, 0.1597], ["Si", 0.3333, 0.5, 0.1597], ["Si", 0.5, 0.8333, 0.1597], ["Si", 0.5, 0.3333, 0.1597], ["Si", 0.6667, 0.6667, 0.1597], ["Si", 0.8333, 0.0, 0.1597], ["Si", 0.6667, 0.1667, 0.1597], ["Si", 0.8333, 0.5, 0.1597], ["Si", 0.0, 0.8333, 0.1597], ["Si", 0.0, 0.3333, 0.1597], ["C", 1.0, 0.5, 0.1728], ["C", 0.1667, 0.8333, 0.1728], ["C", 0.0, 0.0, 0.1728], ["C", 0.1667, 0.3333, 0.1728], ["C", 0.3333, 0.6667, 0.1728], ["C", 0.3333, 0.1667, 0.1728], ["C", 0.5, 0.5, 0.1728], ["C", 0.6667, 0.8333, 0.1728], ["C", 0.5, 1.0, 0.1728], ["C", 0.6667, 0.3333, 0.1728], ["C", 0.8333, 0.6667, 0.1728], ["C", 0.8333, 0.1667, 0.1728], ["Si", 1.0, 0.5, 0.2129], ["Si", 0.1667, 0.8333, 0.2129], ["Si", 0.0, 0.0, 0.2129], ["Si", 0.1667, 0.3333, 0.2129], ["Si", 0.3333, 0.6667, 0.2129], ["Si", 0.3333, 0.1667, 0.2129], ["Si", 0.5, 0.5, 0.2129], ["Si", 0.6667, 0.8333, 0.2129], ["Si", 0.5, 1.0, 0.2129], ["Si", 0.6667, 0.3333, 0.2129], ["Si", 0.8333, 0.6667, 0.2129], ["Si", 0.8333, 0.1667, 0.2129], ["C", 0.1667, 0.6667, 0.2262], ["C", 0.3333, 0.0, 0.2262], ["C", 0.1667, 0.1667, 0.2262], ["C", 0.3333, 0.5, 0.2262], ["C", 0.5, 0.8333, 0.2262], ["C", 0.5, 0.3333, 0.2262], ["C", 0.6667, 0.6667, 0.2262], ["C", 0.8333, 0.0, 0.2262], ["C", 0.6667, 0.1667, 0.2262], ["C", 0.8333, 0.5, 0.2262], ["C", 0.0, 0.8333, 0.2262], ["C", 0.0, 0.3333, 0.2262], ["H", 0.1667, 0.6667, 0.2488], ["H", 0.3333, 0.0, 0.2488], ["H", 0.1667, 0.1667, 0.2488], ["H", 0.3333, 0.5, 0.2488], ["H", 0.5, 0.8333, 0.2488], ["H", 0.5, 0.3333, 0.2488], ["H", 0.6667, 0.6667, 0.2488], ["H", 0.8333, 0.0, 0.2488], ["H", 0.6667, 0.1667, 0.2488], ["H", 0.8333, 0.5, 0.2488], ["H", 0.0, 0.8333, 0.2488], ["H", 0.0, 0.3333, 0.2488], ["Si", 0.6593, 0.6634, 0.6256], ["O", 0.7087, 0.6759, 0.777], ["O", 0.6858, 0.8791, 0.8762], ["O", 0.9438, 0.5617, 0.7102], ["Si", 0.6279, 0.765, 0.6831], ["O", 0.058, 0.6102, 0.8145], ["O", 0.8492, 0.6834, 0.8222], ["O", 0.8101, 0.1738, 0.9657], ["O", 0.2765, 0.7651, 0.9202], ["O", 0.3727, 0.3494, 0.8687], ["O", 0.7096, 0.2628, 0.9225], ["In", 0.5088, 0.1872, 0.6436], ["O", 0.0355, 0.2119, 0.8686], ["O", 0.0685, 0.7526, 0.8591], ["Si", 0.2315, 0.8819, 0.93], ["O", 0.8752, 0.8001, 0.8778], ["In", 0.4003, 0.973, 0.711], ["O", 0.146, 0.3307, 0.6143], ["Si", 0.8447, 0.3941, 0.6371], ["O", 0.5313, 0.037, 0.965], ["O", 0.1578, 0.8269, 0.6149], ["O", 0.3398, 0.8429, 0.7946], ["O", 0.4585, 0.6642, 0.9236], ["In", 0.3545, 0.6667, 0.8054], ["O", 0.6201, 0.2, 0.7167], ["In", 0.2001, 0.3557, 0.8912], ["O", 0.5304, 0.3455, 0.6818], ["O", 0.3655, 0.438, 0.7086], ["O", 0.8432, 0.163, 0.7249], ["O", 0.55, 0.185, 0.8705], ["Si", 0.3133, 0.5357, 0.6913], ["O", 0.3554, 0.181, 0.6155], ["In", 0.9926, 0.7433, 0.6467], ["O", 0.1997, 0.807, 0.7203], ["Si", 0.9858, 0.2018, 0.837], ["Si", 0.0178, 0.7305, 0.8266], ["O", 0.176, 0.3203, 0.9657], ["O", 0.8405, 0.5285, 0.6547], ["O", 0.3222, 0.3267, 0.7779], ["Si", 0.4687, 0.5037, 0.8507], ["O", 0.8107, 0.675, 0.6125], ["O", 0.2581, 0.1715, 0.6825], ["O", 0.1455, 0.7052, 0.6684], ["Si", 0.6883, 0.9239, 0.8434], ["O", 0.3518, 0.5525, 0.8416], ["O", 0.3332, 0.6723, 0.6147], ["Si", 0.939, 0.0972, 0.7383], ["O", 0.9508, 0.3309, 0.8291], ["O", 0.4483, 0.6949, 0.682], ["O", 0.7193, 0.2608, 0.6583], ["Si", 0.3884, 0.3017, 0.7009], ["O", 0.8418, 0.0482, 0.8318], ["In", 0.8396, 0.489, 0.9376], ["O", 0.3093, 0.6473, 0.966], ["O", 0.8571, 0.4081, 0.784], ["Si", 0.587, 0.6809, 0.9444], ["O", 0.7117, 0.7185, 0.9212], ["Si", 0.9961, 0.4464, 0.804], ["Si", 0.1149, 0.6563, 0.7024], ["In", 0.7495, 0.3993, 0.6935], ["O", 0.2257, 0.2122, 0.9186], ["O", 0.6904, 0.3434, 0.6128], ["O", 0.0076, 0.9157, 0.6684], ["O", 0.1948, 0.5594, 0.7076], ["Si", 0.2978, 0.636, 0.9316], ["O", 0.6974, 0.928, 0.6715], ["Si", 0.9804, 0.7394, 0.8884], ["O", 0.6779, 0.1451, 0.7689], ["O", 0.3841, 0.2253, 0.7312], ["O", 0.4261, 0.6461, 0.7681], ["O", 0.5224, 0.5205, 0.6128], ["Si", 0.1622, 0.3034, 0.7845], ["O", 0.5627, 0.5084, 0.8228], ["Si", 0.6954, 0.663, 0.8107], ["O", 0.6653, 0.3221, 0.9692], ["Si", 0.1892, 0.1856, 0.952], ["O", 0.6479, 0.2332, 0.8187], ["O", 0.0615, 0.2204, 0.7581], ["O", 0.9734, 0.9832, 0.6137], ["O", 0.6745, 0.7344, 0.7129], ["O", 0.3277, 0.1853, 0.9669], ["O", 0.2501, 0.4465, 0.6623], ["In", 0.9222, 0.7761, 0.7525], ["O", 0.5195, 0.533, 0.9641], ["In", 0.3982, 0.1925, 0.894], ["O", 0.188, 0.8537, 0.9637], ["O", 0.5698, 0.9756, 0.8399], ["In", 0.6161, 0.7824, 0.7516], ["O", 0.5905, 0.6034, 0.8735], ["O", 0.6525, 0.8202, 0.9654], ["O", 0.5616, 0.9439, 0.7304], ["Si", 0.6728, 0.1861, 0.9524], ["O", 0.4023, 0.9974, 0.6683], ["O", 0.4939, 0.0009, 0.6145], ["Si", 0.7133, 0.7511, 0.8878], ["O", 0.8917, 0.5762, 0.899], ["O", 0.6641, 0.8115, 0.6125], ["In", 0.3322, 0.8231, 0.6412], ["Si", 0.6811, 0.1152, 0.7354], ["O", 0.0348, 0.1713, 0.6605], ["O", 0.8261, 0.1658, 0.6128], ["Si", 0.6873, 0.2796, 0.7865], ["Si", 0.4016, 0.241, 0.7657], ["O", 0.0892, 0.8504, 0.912], ["O", 0.0237, 0.0708, 0.7127], ["O", 0.1801, 0.4909, 0.9165], ["O", 0.1414, 0.4497, 0.789], ["O", 0.1148, 0.8762, 0.8081], ["Si", 0.1019, 0.3378, 0.6468], ["O", 0.1062, 0.2151, 0.8138], ["O", 0.3591, 0.04, 0.9223], ["O", 0.668, 0.6754, 0.6589], ["O", 0.3722, 0.0508, 0.8297], ["O", 0.9956, 0.5005, 0.9649], ["Si", 0.2895, 0.9564, 0.8019], ["Si", 0.5373, 0.1115, 0.8409], ["O", 0.5742, 0.325, 0.7731], ["O", 0.3249, 0.0732, 0.776], ["O", 0.8226, 0.6421, 0.9646], ["O", 0.6505, 0.7838, 0.8227], ["O", 0.0417, 0.0391, 0.9637], ["Si", 0.0829, 0.0745, 0.6813], ["In", 0.8332, 0.0169, 0.6391], ["O", 0.8365, 0.9511, 0.7553], ["O", 0.967, 0.4984, 0.6116], ["O", 0.9785, 0.3758, 0.6527]]}, "structure_after_r2scan": {"lattice_angstrom": [[9.228, 5.328, 0.0], [-9.228, 5.328, 0.0], [0.0, 0.0, 47.316]], "sites_fractional": [["Si", 0.9949, 0.4967, 0.5786], ["Si", 0.1633, 0.8296, 0.58], ["Si", 0.9946, 0.9966, 0.5807], ["Si", 0.1614, 0.3292, 0.5804], ["Si", 0.3304, 0.6637, 0.5808], ["Si", 0.3344, 0.1646, 0.5817], ["Si", 0.4973, 0.4959, 0.5781], ["Si", 0.6632, 0.8294, 0.5776], ["Si", 0.4974, 0.9972, 0.5796], ["Si", 0.6689, 0.3329, 0.5787], ["Si", 0.8308, 0.665, 0.5769], ["Si", 0.8295, 0.1653, 0.5789], ["C", 0.1641, 0.6637, 0.5666], ["C", 0.3301, 0.9967, 0.5668], ["C", 0.1652, 0.1638, 0.5679], ["C", 0.3297, 0.4962, 0.5671], ["C", 0.4973, 0.8304, 0.5664], ["C", 0.4997, 0.3309, 0.5665], ["C", 0.6638, 0.6642, 0.5646], ["C", 0.8295, 0.9981, 0.5661], ["C", 0.6635, 0.1642, 0.5657], ["C", 0.8314, 0.4998, 0.5649], ["C", 0.9985, 0.8321, 0.5665], ["C", 0.9974, 0.331, 0.566], ["Si", 0.1664, 0.6661, 0.5264], ["Si", 0.3325, 0.9994, 0.5266], ["Si", 0.1666, 0.1659, 0.527], ["Si", 0.3322, 0.4992, 0.5265], ["Si", 0.4993, 0.8329, 0.5262], ["Si", 0.4997, 0.3324, 0.5263], ["Si", 0.6661, 0.6662, 0.5252], ["Si", 0.8327, 0.0, 0.526], ["Si", 0.6658, 0.166, 0.526], ["Si", 0.8329, 0.4999, 0.5254], ["Si", 0.0004, 0.8335, 0.5262], ["Si", 0.9997, 0.3329, 0.5261], ["C", 0.1667, 0.5, 0.5128], ["C", 0.3333, 0.8333, 0.5128], ["C", 0.1667, 1.0, 0.5128], ["C", 0.3333, 0.3333, 0.5128], ["C", 0.5, 0.6667, 0.5128], ["C", 0.5, 0.1667, 0.5128], ["C", 0.6667, 0.5, 0.5128], ["C", 0.8333, 0.8333, 0.5128], ["C", 0.6667, 1.0, 0.5128], ["C", 0.8333, 0.3333, 0.5128], ["C", 0.0, 0.6667, 0.5128], ["C", 0.0, 0.1667, 0.5128], ["Si", 0.1667, 0.5, 0.4728], ["Si", 0.3333, 0.8333, 0.4728], ["Si", 0.1667, 1.0, 0.4728], ["Si", 0.3333, 0.3333, 0.4728], ["Si", 0.5, 0.6667, 0.4728], ["Si", 0.5, 0.1667, 0.4728], ["Si", 0.6667, 0.5, 0.4728], ["Si", 0.8333, 0.8333, 0.4728], ["Si", 0.6667, 1.0, 0.4728], ["Si", 0.8333, 0.3333, 0.4728], ["Si", 0.0, 0.6667, 0.4728], ["Si", 0.0, 0.1667, 0.4728], ["C", 0.1667, 0.6667, 0.4594], ["C", 0.3333, 0.0, 0.4594], ["C", 0.1667, 0.1667, 0.4594], ["C", 0.3333, 0.5, 0.4594], ["C", 0.5, 0.8333, 0.4594], ["C", 0.5, 0.3333, 0.4594], ["C", 0.6667, 0.6667, 0.4594], ["C", 0.8333, 0.0, 0.4594], ["C", 0.6667, 0.1667, 0.4594], ["C", 0.8333, 0.5, 0.4594], ["C", 0.0, 0.8333, 0.4594], ["C", 0.0, 0.3333, 0.4594], ["Si", 0.1667, 0.6667, 0.4195], ["Si", 0.3333, 0.0, 0.4195], ["Si", 0.1667, 0.1667, 0.4195], ["Si", 0.3333, 0.5, 0.4195], ["Si", 0.5, 0.8333, 0.4195], ["Si", 0.5, 0.3333, 0.4195], ["Si", 0.6667, 0.6667, 0.4195], ["Si", 0.8333, 0.0, 0.4195], ["Si", 0.6667, 0.1667, 0.4195], ["Si", 0.8333, 0.5, 0.4195], ["Si", 0.0, 0.8333, 0.4195], ["Si", 0.0, 0.3333, 0.4195], ["C", 1.0, 0.5, 0.4063], ["C", 0.1667, 0.8333, 0.4063], ["C", 0.0, 0.0, 0.4063], ["C", 0.1667, 0.3333, 0.4063], ["C", 0.3333, 0.6667, 0.4063], ["C", 0.3333, 0.1667, 0.4063], ["C", 0.5, 0.5, 0.4063], ["C", 0.6667, 0.8333, 0.4063], ["C", 0.5, 1.0, 0.4063], ["C", 0.6667, 0.3333, 0.4063], ["C", 0.8333, 0.6667, 0.4063], ["C", 0.8333, 0.1667, 0.4063], ["Si", 1.0, 0.5, 0.3663], ["Si", 0.1667, 0.8333, 0.3663], ["Si", 0.0, 0.0, 0.3663], ["Si", 0.1667, 0.3333, 0.3663], ["Si", 0.3333, 0.6667, 0.3663], ["Si", 0.3333, 0.1667, 0.3663], ["Si", 0.5, 0.5, 0.3663], ["Si", 0.6667, 0.8333, 0.3663], ["Si", 0.5, 1.0, 0.3663], ["Si", 0.6667, 0.3333, 0.3663], ["Si", 0.8333, 0.6667, 0.3663], ["Si", 0.8333, 0.1667, 0.3663], ["C", 0.1667, 0.6667, 0.353], ["C", 0.3333, 0.0, 0.353], ["C", 0.1667, 0.1667, 0.353], ["C", 0.3333, 0.5, 0.353], ["C", 0.5, 0.8333, 0.353], ["C", 0.5, 0.3333, 0.353], ["C", 0.6667, 0.6667, 0.353], ["C", 0.8333, 0.0, 0.353], ["C", 0.6667, 0.1667, 0.353], ["C", 0.8333, 0.5, 0.353], ["C", 0.0, 0.8333, 0.353], ["C", 0.0, 0.3333, 0.353], ["H", 0.1667, 0.6667, 0.3304], ["H", 0.3333, 0.0, 0.3304], ["H", 0.1667, 0.1667, 0.3304], ["H", 0.3333, 0.5, 0.3304], ["H", 0.5, 0.8333, 0.3304], ["H", 0.5, 0.3333, 0.3304], ["H", 0.6667, 0.6667, 0.3304], ["H", 0.8333, 0.0, 0.3304], ["H", 0.6667, 0.1667, 0.3304], ["H", 0.8333, 0.5, 0.3304], ["H", 0.0, 0.8333, 0.3304], ["H", 0.0, 0.3333, 0.3304], ["Si", 0.0011, 0.5025, 0.9987], ["Si", 0.1706, 0.8363, 0.9982], ["Si", 0.0075, 0.0058, 0.9987], ["Si", 0.1693, 0.3333, 0.0002], ["Si", 0.3294, 0.6632, 0.9991], ["Si", 0.3359, 0.1707, 0.0016], ["Si", 0.5058, 0.5076, 0.9992], ["Si", 0.6682, 0.8336, 0.9995], ["Si", 0.503, 0.0057, 0.0001], ["Si", 0.6702, 0.3377, 0.0029], ["Si", 0.8348, 0.6675, 0.9997], ["Si", 0.8314, 0.1704, 0.9986], ["C", 0.1673, 0.6689, 0.0127], ["C", 0.3351, 0.0019, 0.013], ["C", 0.1683, 0.1682, 0.0149], ["C", 0.3357, 0.5011, 0.0129], ["C", 0.4994, 0.8342, 0.0116], ["C", 0.5029, 0.339, 0.0133], ["C", 0.6696, 0.6702, 0.0138], ["C", 0.8358, 0.0033, 0.011], ["C", 0.6681, 0.1687, 0.0147], ["C", 0.8364, 0.5029, 0.0142], ["C", 0.0031, 0.8363, 0.0118], ["C", 0.0011, 0.3343, 0.012], ["Si", 0.1666, 0.6672, 0.0526], ["Si", 0.3334, 0.9998, 0.0529], ["Si", 0.1666, 0.1667, 0.0536], ["Si", 0.334, 0.5002, 0.0528], ["Si", 0.4995, 0.8333, 0.0524], ["Si", 0.5004, 0.335, 0.0533], ["Si", 0.6672, 0.6672, 0.0531], ["Si", 0.8342, 0.0009, 0.0522], ["Si", 0.6672, 0.1669, 0.0537], ["Si", 0.8345, 0.501, 0.0534], ["Si", 0.0009, 0.8341, 0.0523], ["Si", 1.0, 0.3334, 0.0525], ["C", 0.1667, 0.5, 0.0664], ["C", 0.3333, 0.8333, 0.0664], ["C", 0.1667, 1.0, 0.0664], ["C", 0.3333, 0.3333, 0.0664], ["C", 0.5, 0.6667, 0.0664], ["C", 0.5, 0.1667, 0.0664], ["C", 0.6667, 0.5, 0.0664], ["C", 0.8333, 0.8333, 0.0664], ["C", 0.6667, 1.0, 0.0664], ["C", 0.8333, 0.3333, 0.0664], ["C", 0.0, 0.6667, 0.0664], ["C", 0.0, 0.1667, 0.0664], ["Si", 0.1667, 0.5, 0.1064], ["Si", 0.3333, 0.8333, 0.1064], ["Si", 0.1667, 1.0, 0.1064], ["Si", 0.3333, 0.3333, 0.1064], ["Si", 0.5, 0.6667, 0.1064], ["Si", 0.5, 0.1667, 0.1064], ["Si", 0.6667, 0.5, 0.1064], ["Si", 0.8333, 0.8333, 0.1064], ["Si", 0.6667, 1.0, 0.1064], ["Si", 0.8333, 0.3333, 0.1064], ["Si", 0.0, 0.6667, 0.1064], ["Si", 0.0, 0.1667, 0.1064], ["C", 0.1667, 0.6667, 0.1198], ["C", 0.3333, 0.0, 0.1198], ["C", 0.1667, 0.1667, 0.1198], ["C", 0.3333, 0.5, 0.1198], ["C", 0.5, 0.8333, 0.1198], ["C", 0.5, 0.3333, 0.1198], ["C", 0.6667, 0.6667, 0.1198], ["C", 0.8333, 0.0, 0.1198], ["C", 0.6667, 0.1667, 0.1198], ["C", 0.8333, 0.5, 0.1198], ["C", 0.0, 0.8333, 0.1198], ["C", 0.0, 0.3333, 0.1198], ["Si", 0.1667, 0.6667, 0.1597], ["Si", 0.3333, 0.0, 0.1597], ["Si", 0.1667, 0.1667, 0.1597], ["Si", 0.3333, 0.5, 0.1597], ["Si", 0.5, 0.8333, 0.1597], ["Si", 0.5, 0.3333, 0.1597], ["Si", 0.6667, 0.6667, 0.1597], ["Si", 0.8333, 0.0, 0.1597], ["Si", 0.6667, 0.1667, 0.1597], ["Si", 0.8333, 0.5, 0.1597], ["Si", 0.0, 0.8333, 0.1597], ["Si", 0.0, 0.3333, 0.1597], ["C", 1.0, 0.5, 0.1728], ["C", 0.1667, 0.8333, 0.1728], ["C", 0.0, 0.0, 0.1728], ["C", 0.1667, 0.3333, 0.1728], ["C", 0.3333, 0.6667, 0.1728], ["C", 0.3333, 0.1667, 0.1728], ["C", 0.5, 0.5, 0.1728], ["C", 0.6667, 0.8333, 0.1728], ["C", 0.5, 1.0, 0.1728], ["C", 0.6667, 0.3333, 0.1728], ["C", 0.8333, 0.6667, 0.1728], ["C", 0.8333, 0.1667, 0.1728], ["Si", 1.0, 0.5, 0.2129], ["Si", 0.1667, 0.8333, 0.2129], ["Si", 0.0, 0.0, 0.2129], ["Si", 0.1667, 0.3333, 0.2129], ["Si", 0.3333, 0.6667, 0.2129], ["Si", 0.3333, 0.1667, 0.2129], ["Si", 0.5, 0.5, 0.2129], ["Si", 0.6667, 0.8333, 0.2129], ["Si", 0.5, 1.0, 0.2129], ["Si", 0.6667, 0.3333, 0.2129], ["Si", 0.8333, 0.6667, 0.2129], ["Si", 0.8333, 0.1667, 0.2129], ["C", 0.1667, 0.6667, 0.2262], ["C", 0.3333, 0.0, 0.2262], ["C", 0.1667, 0.1667, 0.2262], ["C", 0.3333, 0.5, 0.2262], ["C", 0.5, 0.8333, 0.2262], ["C", 0.5, 0.3333, 0.2262], ["C", 0.6667, 0.6667, 0.2262], ["C", 0.8333, 0.0, 0.2262], ["C", 0.6667, 0.1667, 0.2262], ["C", 0.8333, 0.5, 0.2262], ["C", 0.0, 0.8333, 0.2262], ["C", 0.0, 0.3333, 0.2262], ["H", 0.1667, 0.6667, 0.2488], ["H", 0.3333, 0.0, 0.2488], ["H", 0.1667, 0.1667, 0.2488], ["H", 0.3333, 0.5, 0.2488], ["H", 0.5, 0.8333, 0.2488], ["H", 0.5, 0.3333, 0.2488], ["H", 0.6667, 0.6667, 0.2488], ["H", 0.8333, 0.0, 0.2488], ["H", 0.6667, 0.1667, 0.2488], ["H", 0.8333, 0.5, 0.2488], ["H", 0.0, 0.8333, 0.2488], ["H", 0.0, 0.3333, 0.2488], ["Si", 0.6601, 0.6558, 0.625], ["O", 0.7261, 0.6284, 0.7725], ["O", 0.6791, 0.8378, 0.8722], ["O", 0.9488, 0.5862, 0.7139], ["Si", 0.6374, 0.74, 0.6839], ["O", 0.0739, 0.5699, 0.8154], ["O", 0.8579, 0.6314, 0.8195], ["O", 0.8009, 0.1734, 0.9641], ["O", 0.2719, 0.749, 0.9201], ["O", 0.396, 0.3101, 0.8681], ["O", 0.6537, 0.2308, 0.9205], ["In", 0.5068, 0.1692, 0.6411], ["O", 0.0461, 0.1903, 0.8697], ["O", 0.068, 0.7148, 0.8585], ["Si", 0.2207, 0.861, 0.93], ["O", 0.8742, 0.7677, 0.8753], ["In", 0.4133, 0.9774, 0.712], ["O", 0.1496, 0.3252, 0.615], ["Si", 0.8431, 0.3668, 0.636], ["O", 0.5213, 0.0355, 0.9656], ["O", 0.157, 0.8198, 0.6152], ["O", 0.3364, 0.791, 0.7883], ["O", 0.4734, 0.6728, 0.9236], ["In", 0.3588, 0.6293, 0.8059], ["O", 0.6408, 0.1789, 0.7173], ["In", 0.2216, 0.3347, 0.8907], ["O", 0.5422, 0.3486, 0.6853], ["O", 0.3462, 0.4053, 0.7112], ["O", 0.8555, 0.121, 0.7253], ["O", 0.5482, 0.0995, 0.8686], ["Si", 0.311, 0.518, 0.694], ["O", 0.3512, 0.1715, 0.6157], ["In", 0.9879, 0.7175, 0.6452], ["O", 0.2119, 0.8104, 0.7218], ["Si", 0.9969, 0.1674, 0.8381], ["Si", 0.0268, 0.6892, 0.8256], ["O", 0.1759, 0.3144, 0.966], ["O", 0.8442, 0.5034, 0.6564], ["O", 0.3267, 0.2827, 0.7775], ["Si", 0.4817, 0.4611, 0.8493], ["O", 0.8115, 0.6657, 0.6129], ["O", 0.2736, 0.1605, 0.68], ["O", 0.147, 0.6969, 0.6696], ["Si", 0.7, 0.8811, 0.8392], ["O", 0.3634, 0.5094, 0.8401], ["O", 0.3335, 0.6654, 0.615], ["Si", 0.9567, 0.0594, 0.7374], ["O", 0.954, 0.2878, 0.8277], ["O", 0.4605, 0.6708, 0.6875], ["O", 0.7133, 0.2355, 0.6579], ["Si", 0.3902, 0.2849, 0.7015], ["O", 0.8574, 0.0117, 0.8316], ["In", 0.8465, 0.514, 0.9404], ["O", 0.3108, 0.6374, 0.9654], ["O", 0.8646, 0.3756, 0.7841], ["Si", 0.5964, 0.6781, 0.9444], ["O", 0.7131, 0.6971, 0.92], ["Si", 0.0045, 0.407, 0.8036], ["Si", 0.1275, 0.6624, 0.7037], ["In", 0.7471, 0.3746, 0.6924], ["O", 0.2252, 0.1987, 0.9197], ["O", 0.6901, 0.3351, 0.6133], ["O", 0.0203, 0.8964, 0.6685], ["O", 0.1952, 0.5541, 0.7092], ["Si", 0.3064, 0.6269, 0.9309], ["O", 0.7145, 0.9069, 0.6744], ["Si", 0.9757, 0.7051, 0.8871], ["O", 0.6953, 0.1114, 0.7685], ["O", 0.389, 0.1917, 0.7297], ["O", 0.4475, 0.6053, 0.7705], ["O", 0.5207, 0.5151, 0.6129], ["Si", 0.1693, 0.2614, 0.7859], ["O", 0.5754, 0.47, 0.8207], ["Si", 0.7098, 0.6181, 0.8072], ["O", 0.6747, 0.3299, 0.9678], ["Si", 0.1892, 0.1789, 0.9525], ["O", 0.6544, 0.1909, 0.8182], ["O", 0.0576, 0.1661, 0.7616], ["O", 0.9713, 0.9817, 0.6144], ["O", 0.6892, 0.6987, 0.7134], ["O", 0.3283, 0.18, 0.9675], ["O", 0.2501, 0.4382, 0.6641], ["In", 0.8688, 0.7058, 0.7379], ["O", 0.5228, 0.5308, 0.9643], ["In", 0.4661, 0.181, 0.8965], ["O", 0.1826, 0.8419, 0.9639], ["O", 0.5744, 0.9192, 0.8311], ["In", 0.6167, 0.7592, 0.7518], ["O", 0.5981, 0.5667, 0.8723], ["O", 0.6627, 0.8186, 0.965], ["O", 0.5699, 0.9166, 0.7299], ["Si", 0.6585, 0.1803, 0.952], ["O", 0.413, 0.986, 0.6689], ["O", 0.4951, 0.9937, 0.6143], ["Si", 0.7135, 0.7187, 0.8862], ["O", 0.8774, 0.5418, 0.8986], ["O", 0.6654, 0.8068, 0.6137], ["In", 0.3291, 0.8168, 0.6402], ["Si", 0.6962, 0.0851, 0.7349], ["O", 0.0422, 0.1577, 0.6611], ["O", 0.8263, 0.1716, 0.6138], ["Si", 0.6963, 0.2419, 0.7865], ["Si", 0.4059, 0.1992, 0.7647], ["O", 0.0698, 0.8083, 0.9127], ["O", 0.0552, 0.0572, 0.7122], ["O", 0.2037, 0.4817, 0.9137], ["O", 0.1483, 0.408, 0.7882], ["O", 0.1191, 0.8288, 0.8052], ["Si", 0.1064, 0.3257, 0.6474], ["O", 0.1237, 0.1834, 0.816], ["O", 0.3356, 0.0196, 0.9212], ["O", 0.6702, 0.6549, 0.6586], ["O", 0.3793, 0.999, 0.8245], ["O", 0.9963, 0.5019, 0.9648], ["Si", 0.2912, 0.9069, 0.7973], ["Si", 0.5395, 0.0524, 0.8372], ["O", 0.578, 0.2795, 0.7724], ["O", 0.3271, 0.0272, 0.7718], ["O", 0.8233, 0.6555, 0.9659], ["O", 0.6779, 0.748, 0.8179], ["O", 0.0416, 0.0333, 0.9644], ["Si", 0.0974, 0.0592, 0.6792], ["In", 0.8295, 0.013, 0.6392], ["O", 0.8573, 0.8966, 0.7501], ["O", 0.9688, 0.4874, 0.6126], ["O", 0.9762, 0.3543, 0.6541]]}, "definitions": "The barrier for holes is the channel's valence edge less the insulator's, and that for electrons is the insulator's conduction edge less the channel's. By our own rule, the glass's valence edge passes over one filled level for every 20 anions, which in oxides usually puts it 0.2 to 0.7 eV under the highest, and with nitrogen can put it further. Its conduction edge passes over up to as many empty levels that are spread over fewer than ten atoms.", "notes_on_the_results": {"why_null": "Most of this design's stacks have no gap, so charge can cross their interfaces and pin the line-up. The mean barriers are left null, as are those of each stack with no gap."}, "run_times": ["r²SCAN and HSE06 on the channel's crystal (8 atoms): 8 s on 16 vCPUs (Intel Xeon).", "melt, quench and vibrations of the glass with PET-MAD, 6 runs (114 atoms): 982 to 2,433 s each on 4 vCPUs (AMD EPYC, Intel Xeon).", "r²SCAN relaxation of the glass in the DFT code, 6 runs (114 atoms): 169 to 871 s each on 16 vCPUs (AMD EPYC).", "levels of the glass in the DFT code, once with HSE06 and twice with dielectric-dependent PBE0, 6 runs (114 atoms): 224 to 429 s each on 16 vCPUs (AMD EPYC, Intel Xeon).", "melt and quench of the insulator on the channel with PET-MAD, 10 runs (294 atoms): 911 to 2,021 s each on 16 vCPUs (AMD EPYC, Intel Xeon).", "r²SCAN relaxation of the stack in the DFT code, 10 runs (390 atoms): 237 to 1,287 s each on 16 vCPUs (AMD EPYC, Intel Xeon)."]}